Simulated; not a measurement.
{"formula": "Sr2PdGe3", "space_group": "Fmmm", "property": "orbital make-up of the electronic states", "method": {"name": "r²SCAN, with Löwdin's projections of the states", "program": "our DFT code", "known_error": "In our tests on 61 crystals, our DFT code and VASP agreed within 0.05 eV on a centre and 1 point on a share nine times in ten, but another choice of orbitals often changes a share by 10 to 60% of itself, and typically moves a centre by 0.1 eV, or by 0.3 for an early metal's d and 0.7 for a metal's p."}, "notes": ["Our DFT code projects the states on free atoms' orbitals, made orthogonal by Löwdin's method, and our own script averages over energy, so counts and shares are approximate.", "A shell's centre is the mean energy of the middle 80% of its filled states, over all its element's atoms, and its marks are the means around their 10% and 90% points. Its count includes its share of the bonds, so a formally empty shell has one too.", "Energies are from the Fermi level, and states are counted down to −12 eV, or −17 for Ge 4s and Ge 4p. A shell may have gaps between its marks, so its centre is a mean and needn't be a level. Weight in a distant band can pull a mark far out, and the centre too.", "Densities of states are of both spins, and are converged to about 5%, except beside narrow peaks and in dips. Those at the Fermi level are averaged over about 0.1 eV, so beside a steep edge they take in its tail.", "The rest of the states lies in shells that aren't named, such as most elements' outer s, or in no orbital, as between the atoms. Most metals' empty p shells aren't projected on, so their neighbours' counts and shares take in part of that weight.", "The empty d shell of Sr is projected on for the shares, and not for the counts.", "The d shell of Sr is wide enough to take in part of the neighbours' states, so its weight at the Fermi level can be too high."], "values": {"filled_shells": {"Pd 4d": {"electrons_per_atom": 9.5, "centre_eV": -2.99, "lower_mark_eV": -4.1, "upper_mark_eV": -1.6}, "Ge 4s": {"electrons_per_atom": 1.5, "centre_eV": -8.48, "lower_mark_eV": -10.7, "upper_mark_eV": -3.5}, "Ge 4p": {"electrons_per_atom": 3.2, "centre_eV": -2.49, "lower_mark_eV": -6.4, "upper_mark_eV": -0.5}}, "states_at_the_fermi_level_per_eV_per_atom": 0.36, "mean_states_per_eV_per_atom_in_ranges_from_the_fermi_level": {"−1.5 to 0 eV": 0.57, "−0.3 to 0 eV": 0.44, "0 to 0.3 eV": 0.37, "0 to 1.5 eV": 0.27}, "shares_at_the_fermi_level_percent": {"Ge 4p": 53, "Sr 4d": 28, "Pd 4d": 12, "Ge 4s": 2, "the rest": 6}, "states_at_the_fermi_level_per_eV_per_atom_of_its_element": {"Sr 4d": 0.31, "Pd 4d": 0.25, "Ge 4s": 0.013, "Ge 4p": 0.38}}, "structure": {"cell": {"a": 8.596, "b": 9.183, "c": 14.894}, "sites": [["Sr", "8f", 0.25, 0.25, 0.25], ["Sr", "8h", 0, 0.2466, 0], ["Pd", "8i", 0, 0, 0.1671], ["Ge", "8i", 0, 0, 0.3328], ["Ge", "16n", 0.2493, 0, 0.0837]], "relaxed_in": "r²SCAN", "starting_structure": "a calculated one from the Alexandria database"}, "ground_state": {"method": "r²SCAN", "program": "our DFT code", "energy_above_hull_meV_per_atom": 0, "magnetic_order": "none"}, "notes_on_the_results": {"notes": ["Within 1.5 eV of the Fermi level the density of states, per eV and atom and averaged over about 0.1 eV, is highest (0.91) at −1.25 eV. It stays above half of that from −2.08 to −0.93 eV, which reaches beyond those 1.5 eV. Within 1.5 eV of the Fermi level it is lowest (0.14) at +0.70 eV."]}, "run_times": {"this_property": ["Our DFT code, r²SCAN single point with density of states, 2 runs (12 atoms, 6×6×6 k-mesh, 12×12×12 k-mesh for the density of states): 46 to 47 s each on 16 vCPUs (AMD EPYC).", "Of these, the runs added for the analysis of the shells (methods run: r²SCAN) used 13 vCPU-minutes.", "Of these, the runs added for the analysis of the Fermi level (methods run: r²SCAN) used 12 vCPU-minutes.", "A calculation may also rest on runs that weren't added for it."]}}